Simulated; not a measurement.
{"formula": "ScMgSb", "space_group": "P4/nmm", "property": "orbital make-up of the electronic states", "method": {"name": "r²SCAN, with Löwdin's projections of the states", "program": "our DFT code", "known_error": "In our tests on 61 crystals, our DFT code and VASP agreed within 0.05 eV on a centre and 1 point on a share nine times in ten, but another choice of orbitals often changes a share by 10 to 60% of itself, and typically moves a centre by 0.1 eV, or by 0.3 for an early metal's d and 0.7 for a metal's p."}, "notes": ["Our DFT code projects the states on free atoms' orbitals, made orthogonal by Löwdin's method, and our own script averages over energy, so counts and shares are approximate.", "A shell's centre is the mean energy of the middle 80% of its filled states, over all its element's atoms, and its marks are the means around their 10% and 90% points. Its count includes its share of the bonds, so a formally empty shell has one too.", "Energies are from the Fermi level, and states are counted down to −17 eV. A shell may have gaps between its marks, so its centre is a mean and needn't be a level. Weight in a distant band can pull a mark far out, and the centre too.", "Densities of states are of both spins, and are converged to about 5%, except beside narrow peaks and in dips. Those at the Fermi level are averaged over about 0.1 eV, so beside a steep edge they take in its tail.", "The rest of the states lies in shells that aren't named, such as most elements' outer s, or in no orbital, as between the atoms. Most metals' empty p shells aren't projected on, so their neighbours' counts and shares take in part of that weight.", "The d shell of Sc is wide enough to take in part of the neighbours' states, so its weight in the filled states and at the Fermi level can be too high.", "These states are calculated without spin–orbit coupling, which would split Sb 5p.", "The remaining notes are on the crystal's structure and ground state.", "r²SCAN can give a metal moments that are too large, or that the real one lacks, and can choose the wrong order."], "caution": "The crystal's structure or ground state is in some doubt; see the notes after the results.", "structure": {"origin_choice": 2, "cell": {"a": 4.463, "c": 7.215}, "sites": [["Sc", "2a", 0.75, 0.25, 0], ["Mg", "2c", 0.25, 0.25, 0.3257], ["Sb", "2c", 0.25, 0.25, 0.724]], "relaxed_in": "r²SCAN", "starting_structure": "a calculated one from the Alexandria database"}, "values": {"filled_shells": {"Sc 3d": {"electrons_per_atom": 2.1, "centre_eV": -1.54, "lower_mark_eV": -4.8, "upper_mark_eV": -0.2}, "Sb 5s": {"electrons_per_atom": 1.7, "centre_eV": -9.87, "lower_mark_eV": -10.4, "upper_mark_eV": -7.6}, "Sb 5p": {"electrons_per_atom": 4.4, "centre_eV": -3.09, "lower_mark_eV": -4.8, "upper_mark_eV": -1.6}}, "states_at_the_fermi_level_per_eV_per_atom": 0.51, "mean_states_per_eV_per_atom_in_ranges_from_the_fermi_level": {"−1.5 to 0 eV": 0.41, "−0.3 to 0 eV": 0.51, "0 to 0.3 eV": 0.48, "0 to 1.5 eV": 0.44}, "shares_at_the_fermi_level_percent": {"Sc 3d": 70, "Sb 5p": 12, "Sb 5s": 1, "the rest": 18}, "states_at_the_fermi_level_per_eV_per_atom_of_its_element": {"Sc 3d": 1.08, "Sb 5s": 0.01, "Sb 5p": 0.18}}, "ground_state": {"method": "r²SCAN", "program": "our DFT code", "energy_above_hull_meV_per_atom": 92, "magnetic_order": "ferromagnetic", "kind_of_order_is_decided_in_this_method": false}, "notes_on_the_results": {"notes": ["Within 1.5 eV of the Fermi level the density of states, per eV and atom and averaged over about 0.1 eV, is highest (0.69) at −0.60 eV. It stays above half of that from −0.88 to +0.33 eV. Within 1.5 eV of the Fermi level it is lowest (0.20) at −1.35 eV.", "The remaining notes are on the crystal's structure and ground state.", "The magnetic order is undecided, since the lowest states are too close to rank with confidence."]}, "run_times": {"this_property": ["Our DFT code, r²SCAN single point with density of states (6 atoms, 320 k-points, 2,025-point k-mesh for the density of states, spin-polarised): 22 s on 16 vCPUs (AMD EPYC)."]}}